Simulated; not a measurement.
{"formula": "Rb4NaTl3Br8", "space_group": "R-3m", "property": "orbital make-up of the electronic states", "method": {"name": "r²SCAN+rVV10, with Löwdin's projections of the states", "program": "our DFT code", "known_error": "In our tests on 61 crystals, our DFT code and VASP agreed within 0.05 eV on a centre and 1 point on a share nine times in ten, but another choice of orbitals often changes a share by 10 to 60% of itself, and typically moves a centre by 0.1 eV, or by 0.3 for an early metal's d and 0.7 for a metal's p."}, "notes": ["Our DFT code projects the states on free atoms' orbitals, made orthogonal by Löwdin's method, and our own script averages over energy, so counts and shares are approximate.", "A shell's centre is the mean energy of the middle 80% of its filled states, over all its element's atoms, and its marks are the means around their 10% and 90% points. Its count includes its share of the bonds, so a formally empty shell has one too.", "Energies are from the valence-band top, and states are counted down to −17 eV. A shell may have gaps between its marks, so its centre is a mean and needn't be a level. Weight in a distant band can pull a mark far out, and the centre too.", "The shares of the highest filled and the lowest empty state are means over any states that are degenerate with them. Those within 0.3 eV can differ, since a flatter band nearby can outweigh that state.", "The rest of the states lies in shells that aren't named, such as most elements' outer s, or in no orbital, as between the atoms. Most metals' empty p shells aren't projected on, so their neighbours' counts and shares take in part of that weight.", "These states are calculated without spin–orbit coupling, which would split Br 4p, Rb 4p and Tl 6p.", "The remaining notes are on the crystal's structure and ground state.", "Without spin–orbit coupling, the gap in r²SCAN+rVV10 of a halide of Tl or Pb is typically about 10% too narrow.", "With spin–orbit coupling a gap in r²SCAN+rVV10 is usually too narrow, so it needn't be nearer the real one than the gap without."], "structure": {"cell": {"a": 9.44, "c": 22.911}, "sites": [["Rb", "3a", 0, 0, 0], ["Rb", "9e", 0.5, 0, 0], ["Na", "3b", 0, 0, 0.5], ["Tl", "9d", 0.5, 0, 0.5], ["Br", "6c", 0, 0, 0.2478], ["Br", "18h", 0.1588, 0.8412, 0.5771]], "relaxed_in": "r²SCAN+rVV10", "starting_structure": "a calculated one from the Alexandria database"}, "values": {"filled_shells": {"Rb 4p": {"electrons_per_atom": 6.0, "centre_eV": -9.54, "lower_mark_eV": -9.9, "upper_mark_eV": -9.4}, "Tl 6s": {"electrons_per_atom": 2.0, "centre_eV": -3.22, "lower_mark_eV": -4.2, "upper_mark_eV": -0.1}, "Tl 6p": {"electrons_per_atom": 0.8, "centre_eV": null, "lower_mark_eV": null, "upper_mark_eV": -1.3}, "Br 4p": {"electrons_per_atom": 5.6, "centre_eV": -1.32, "lower_mark_eV": -2.2, "upper_mark_eV": -0.6}}, "shares_within_0.3_eV_of_the_valence_band_top_percent": {"Br 4p": 70, "Tl 6s": 27, "the rest": 3}, "shares_within_0.3_eV_of_the_conduction_band_bottom_percent": {"Tl 6p": 62, "Br 4p": 5, "the rest": 33}, "shares_of_the_highest_filled_state_percent": {"Br 4p": 72, "Tl 6s": 27, "the rest": 2}, "shares_of_the_lowest_empty_state_percent": {"Tl 6p": 59, "Br 4p": 4, "the rest": 37}}, "ground_state": {"method": "r²SCAN+rVV10", "program": "our DFT code", "energy_above_hull_meV_per_atom": 32, "magnetic_order": "none"}, "notes_on_the_results": {"notes": ["Part of Tl 6p lies far down, among the s bands, which pull its lower mark down to −13.5 eV, and can pull its centre too, which comes out at −3.49 eV, so neither is given as a value.", "The highest energy at which Rb 4p holds most of the states is −9.31 eV, and the next band begins 5.10 eV above that."]}, "run_times": {"this_property": ["Our DFT code, r²SCAN+rVV10 single point with density of states (16 atoms, 4×4×4 k-mesh, 8×8×8 k-mesh for the density of states): 56 s on 16 vCPUs (Intel Xeon)."]}}